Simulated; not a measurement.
{"title": "Electromigration: the electrons' wind on dissolved Sb as it jumps into a vacancy of Al", "method": "Plane-wave PAW DFT, at 570 eV with a Fermi–Dirac smearing of 0.1 eV and no spin–orbit coupling, in a cell of 64 sites at the cold lattice. r²SCAN relaxed this named jump's ends, from shaken starts, and its path, by a nudged elastic band of five images, and searched its start and top for lower electronic states. Other routes through the crystal weren't searched here. On a spline through that band, and with no further relaxation, 9 images (half of them by symmetry) gave self-consistent Hamiltonians on 5×5×5 k-points, which the program projected on s, p and d orbitals on 2×2×2. The highest energy is that of a parabola through the top three. The wind is from our own script, and not from that program. It sets each Hamiltonian into the infinite crystal, solves for the scattered waves at the Fermi level (broadened by 0.06 eV) to all orders, fills them as a current would with one relaxation time for all, and sums their work on the atom and its yielding neighbours. Between images it interpolates the Hamiltonians by a cubic, and takes more points of that wherever the force peaks. PBEsol, RPBE and LAK take the same path, scaled to each one's own volume of the crystal, and start from the same spin state. This is a jump in the bulk, whereas atoms in a thin line mostly move along its boundaries and faces. LAK's energies aren't given.", "our tests": "From cells of 64 sites to ones of 108 or 125, r²SCAN's K changed by 1 to 11% for the own atoms of Al, Cu and Mo, by 9 µΩ·cm (over half of a value near zero) for Rh's, and by 40% for Ni in NiAl. From about 100 sites to twice as many, it changed by 7% for that jump and by 4% for one of Al in CuAl2. Twice as many images changed it by 2% or less for Mn in Cu and Nb in Al3Nb, by 3 and 12 µΩ·cm (17% and nearly all, of values near zero) for Ir in IrAl and Rh in RhSi, and by 6 to 48% for Co in Cu, Rh, Ir, W and Co2Si, whose electronic state seems to switch on the way. A band of 11 images changed it by at most 5% in five crooked jumps, and twice the broadening raised Mo's by 11%. On unrelaxed jumps in PBEsol, a rough second route through the program's own linear response gave the force at the top within about 15% in Cu and Al and 35% in Mo. The single relaxation time is untested, and matters most where electrons and holes nearly cancel.", "lab check": "This method missed its lab check. Against 14 firmly measured effective charges times resistivities, nearly all in noble or simple metals, the main method had the wrong sign in 1 (sodium, whose cold cell distorted), and erred by a factor of 1.7 on average, with a wrong sign counted as tenfold. Against 14 less certain ones it had the wrong sign in 4, and the factor was 3.3. In transition metals its sign was wrong in 3 of 4. Most measurements include the direct force, and laboratories differ severalfold. We found none for Ru, Mo, Rh, Ir, W or a compound.", "host": {"formula": "Al", "structure": "fcc", "space group": "Fm-3m (225)", "a, b and c in r²SCAN, Å": [3.995, 3.995, 3.995]}, "jump": {"sites": "from the Al site to another", "length, Å": 2.83, "in units of a, b and c": [0.0, 0.5, 0.5]}, "result": {"about": "K is the current's work over the whole jump, divided by the jump's length, the charge e and the current density. It's negative where the atom is pushed along the electrons' flow, towards the anode, and K over the metal's resistivity is the wind's part of this jump's effective charge Z*. The field's direct force isn't in it. An element's measured Z* combines all the jumps that carry it through the crystal, and a solute's also has the flow of vacancies around it.", "the wind's coefficient K, in µΩ·cm, for a current along the jump": {"r²SCAN": -309, "PBEsol": -306, "RPBE": -317, "LAK": -301}, "K with the Fermi level 0.05 eV lower and higher, in r²SCAN": [-309, -308], "direction": "As calculated, with the current along the jump, the wind pushes it along the electrons' flow in each method, and their range is 5% of their mean.", "the size of its mean force at 10 MA/cm², in r²SCAN, eV/µm": 0.31, "the highest energy over the start, with no current, eV": {"r²SCAN": 0.37, "PBEsol": 0.29, "RPBE": 0.27}, "rates": {"about": "The common logarithm of (kT/h) exp(−E/kT), per second, for this jump once the vacancy is there, with the highest energy as E. The prefactor is assumed, so it may be a power of ten or two off. In our tests, larger cells changed such barriers by up to 7%, or by up to about 2.5 powers of ten at 105 °C.", "105 °C": {"r²SCAN": 8.0, "PBEsol": 9.0, "RPBE": 9.3}, "400 °C": {"r²SCAN": 10.4, "PBEsol": 11.0, "RPBE": 11.1}}}, "along the path, in r²SCAN": {"the atom's progress along the jump at each image, Å": [0.27, 0.53, 0.81, 1.11, 1.41, 1.71, 2.01, 2.3, 2.55], "energy at each image, eV": [0.0, 0.05, 0.18, 0.32, 0.37, 0.32, 0.18, 0.05, 0.0], "K in each stretch between images, µΩ·cm": [-299, -362, -414, -442, -441, -414, -362, -299], "its nearest atoms in r²SCAN, Å": {"at the start": ["1 Al at 2.81", "3 Al at 2.82", "2 Al at 2.92", "3 Al at 3.00", "1 Al at 3.01", "1 Al at 3.14"], "at the top": ["4 Al at 2.69", "4 Al at 3.14"]}, "the whole defect's resistivity, µΩ·cm per at.%": {"by our script, with Ziman's formula, along the jump": {"at the start": 2.86, "at the middle image": 3.96}, "at the start, as a mean over directions": {"by that formula": 2.7, "by the program's own solver, in r²SCAN": 2.59}}}, "series": ["The electrons' wind on dissolved Sb in conductors for wiring", "The electrons' wind on atoms that jump 2.83 Å into a vacancy of Al"], "structures, in r²SCAN": {"crystal": {"primitive vectors, Å": [[0.0, 1.9977, 1.9977], [1.9977, 0.0, 1.9977], [1.9977, 1.9977, 0.0]], "atoms, Å": ["Al 0 0 0"], "supercell, in primitive vectors": [[4, 0, 0], [0, 4, 0], [0, 0, 4]]}, "the jump's two sites, Å": [[0.0, 0.0, 0.0], [0.0, 1.9977, 1.9977]], "the atom and its nearest at the start, from its first site": ["Sb 0 0.192 0.192", "Al 2.08 2.076 -0.011", "Al 2.081 -0.007 2.078", "Al -2.085 2.08 -0.011", "Al -2.084 -0.011 2.081", "Al 0.003 -2.049 2.056", "Al 0.001 2.054 -2.054", "Al -2.019 0.002 -2.019", "Al 2.02 -2.023 0.001", "Al 2.023 0.005 -2.022", "Al -2.025 -2.022 0.005", "Al -0.002 -2.026 -2.024", "Al 0.001 3.964 0.017", "Al 0.001 0.017 3.964", "Al -3.993 0.001 0.003", "Al 3.996 -0.001 0", "Al 0 0.001 -3.982", "Al -0.001 -3.983 -0.001"], "the atom and its nearest at the top, from its first site": ["Sb 0 0.999 0.999", "Al 2.198 2.09 -0.102", "Al 2.198 -0.097 2.094", "Al -2.198 -0.092 2.099", "Al -2.198 2.095 -0.097", "Al 0 2.002 -1.979", "Al 0 -0.004 3.977", "Al 0 -1.981 1.999", "Al 0 3.979 -0.001", "Al -1.972 0.008 -1.957", "Al 1.972 1.99 3.955", "Al -1.975 1.99 3.958", "Al 1.975 0.008 -1.96", "Al 1.973 -1.961 0.005", "Al -1.974 -1.963 0.01", "Al 1.974 3.961 1.988", "Al -1.973 3.959 1.993", "Al 0 -1.964 -1.962", "Al 0 3.961 3.96"]}, "run_times": ["r²SCAN relaxation of the perfect crystal (1 atoms): 3 s on 8 vCPUs (AMD EPYC).", "r²SCAN relaxations and nudged elastic band in the DFT code (63 atoms): 1,005 s on 16 vCPUs (AMD EPYC 9755).", "r²SCAN single points along a jump, with their models in local orbitals, in the DFT code (63 atoms): 378 s on 16 vCPUs (AMD EPYC).", "PBEsol stresses of the perfect crystal, for its volume, in the DFT code (1 atoms): 5 s on 8 vCPUs (AMD EPYC).", "PBEsol single points along a jump, with their models in local orbitals, in the DFT code (63 atoms): 734 s on 16 vCPUs (Intel Xeon).", "RPBE stresses of the perfect crystal, for its volume, in the DFT code (1 atoms): 6 s on 8 vCPUs (AMD EPYC).", "RPBE single points along a jump, with their models in local orbitals, in the DFT code (63 atoms): 277 s on 16 vCPUs (AMD EPYC).", "LAK stresses of the perfect crystal, for its volume, in the DFT code (1 atoms): 6 s on 8 vCPUs (AMD EPYC).", "LAK single points along a jump, with their models in local orbitals, in the DFT code (63 atoms): 637 s on 16 vCPUs (Intel Xeon 6975P-C).", "r²SCAN residual resistivity in the DFT code (63 atoms): 40 s on 16 vCPUs (AMD EPYC)."]}